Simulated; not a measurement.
{"formula": "Bi2MnIrO8", "space_group": "Cmmm", "property": "plasma frequency and Fermi velocity", "method": {"name": "r²SCAN+U (U = 1.7 eV on Mn)", "program": "The DFT code and BoltzTraP2 26.3.1", "known_error": "In our tests on 28 metals, its plasma frequencies missed the measured ones by 13% in the median and were mostly too high, most of all in the magnets Fe and FeSn, at 1.7 and 2.6 times the measured."}, "notes": ["BoltzTraP2 interpolated the bands from 308 irreducible k-points. The sums over the Fermi surface are at 300 K, without spin–orbit coupling. The plasma frequency is Drude's, unscreened. All electrons are taken to have one mean free path λ, which isn't calculated. Correlations that make electrons heavier are left out.", "These figures depend on the U, and this method can leave a real Mott insulator metallic.", "These are the figures of the magnetic order that is given, and can change much with that order.", "The remaining notes are on the crystal's structure and ground state.", "The magnetic orders were compared without spin–orbit coupling, which is strong on Ir, and can change which is lowest.", "r²SCAN+U can choose the wrong magnetic order, or give one to a crystal that really has none."], "caution": "The crystal's structure or ground state is in some doubt; see the notes after the results.", "values": {"plasma_frequency_eV": 1.81, "rms_fermi_velocity_1e5_m_per_s": 2.56, "resistivity_times_mean_free_path_1e-16_ohm_m2": 45.6, "lowest_plasma_frequency_eV": 1.27, "highest_plasma_frequency_eV": 2.14, "resistivity_times_mean_free_path_along_best_axis_1e-16_ohm_m2": 31.1, "resistivity_times_mean_free_path_along_worst_axis_1e-16_ohm_m2": 85.2}, "structure": {"cell": {"a": 6.65, "b": 6.78, "c": 6.763}, "sites": [["Bi", "4k", 0, 0, 0.2477], ["Mn", "2b", 0.5, 0, 0], ["Ir", "2c", 0.5, 0, 0.5], ["O", "4g", 0.2095, 0, 0], ["O", "4h", 0.2137, 0, 0.5], ["O", "8n", 0, 0.3222, 0.2624]], "relaxed_in": "r²SCAN+U (U = 1.7 eV on Mn)", "starting_structure": "a calculated one from the Alexandria database"}, "ground_state": {"method": "r²SCAN+U", "program": "dft", "energy_above_hull_meV_per_atom": 124, "magnetic_order": "antiferromagnetic", "kind_of_order_is_decided_in_this_method": false}, "notes_on_the_results": {"notes": ["The plasma frequency is 2.14 eV along a, 1.89 along b and 1.27 along c, with a root mean square of 1.81. On their own k-mesh, these sums have 0.24 states per eV and atom at the Fermi level.", "The resistivity times λ is 31.1 × 10⁻¹⁶ Ω m² along a, 45.6 along b and 85.2 along c, with a harmonic mean of 45.6.", "The remaining notes are on the crystal's structure and ground state.", "The crystal comes out as a metal with its U, which suits insulators: a U favours moments, and an order of charges or orbitals that would open a gap can be missed."]}, "run_times": {"this_property": ["r²SCAN+U single point with band energies, 5 runs (24 atoms, 288 k-points, spin-polarised): from 95 s (bands at 48 k-points) to 4.8 min (bands at 320 k-points) on 16 vCPUs (Intel Xeon), summing to 16 min.", "BoltzTraP2, band interpolation and Boltzmann transport, 3 runs (24 atoms, 10 bands): from 3 s (48 irreducible k-points) to 3 s (308 irreducible k-points) on 4 vCPUs, summing to 9 s.", "Together these used 4.3 vCPU-hours."]}}